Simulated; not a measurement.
{"formula": "Nb3Pd2", "space_group": "I4/mmm", "property": "relaxed structure and formation energy", "method": {"name": "r²SCAN", "program": "dft", "known_error": "On alloys and other crystals with few anions or none in our tests, it missed measured formation enthalpies by 0.05 eV per atom and volumes by 1.5% on average. Its competing phases and elements may have used any of our builds. Put on one zero, their energies agreed within 0.13 meV per atom in nine of ten, but about one magnetic run in fifty ended in another state."}, "notes": ["A learned potential took the relaxation's first steps, and DFT finished it. No distortion of lower symmetry was looked for, except any that an order of spins or orbitals brings, so the crystal may be unstable against one.", "The hull is built from a list of measured and predicted phases of these elements, in the same method. Most of those were relaxed by a learned potential and then loosely by DFT, which in a few left the potential's cell as it was.", "In our tests the cohesive energies of 22 transition metals missed by 0.4 eV per atom on average, and a compound carries its elements' errors in proportion.", "The states at the Fermi level are averaged over about 0.1 eV.", "A label such as Nb1 counts that element's sites, in the structure's order.", "The formation energy is relative to bcc Nb and fcc Pd (ferromagnetic in r²SCAN, unlike the real metal; the moments lower that metal by about 10 meV per Pd atom).", "Our list of phases has no other structure of this formula, so none was compared."], "caution": "Some of these results are doubtful; see the notes after them.", "structure": {"cell": {"a": 2.793, "c": 21.185}, "sites": [["Nb", "2a", 0, 0, 0], ["Nb", "4e", 0, 0, 0.1954], ["Pd", "4e", 0, 0, 0.4036]], "relaxed_in": "r²SCAN", "before_relaxation": {"source": "a calculated one from the Alexandria database", "space_group": "I4/mmm", "cell": {"a": 2.813, "c": 21.332}, "sites": [["Nb", "2a", 0, 0, 0], ["Nb", "4e", 0, 0, 0.1955], ["Pd", "4e", 0, 0, 0.4037]]}}, "values": {"formation_energy_eV_per_atom": -0.259, "energy_above_hull_meV_per_atom": 24, "cohesive_energy_eV_per_atom": 5.76, "band_gap_eV": 0.0, "states_at_fermi_level_per_eV_per_atom": 0.79, "unenhanced_sommerfeld_coefficient_mJ_per_K2_per_mol_of_atoms": 1.86, "density_g_per_cm3": 9.88, "volume_Å3_per_atom": 16.52, "magnetic_order": "none", "dimensions_of_bonding": 3, "is_polar": false, "nearest_neighbours_Å": {"Nb–Nb": 2.79, "Pd–Pd": 2.79}, "neighbours": {"Nb1": "4 Nb at 2.79 Å and 8 Pd at 2.84 Å [cuboctahedron]", "Nb2": "8 Nb (4 at 2.79 and 4 at 3.04 Å) and 4 Pd at 2.88 Å [cuboctahedron]", "Pd": "4 Pd at 2.79 Å and 8 Nb (4 at 2.84 and 4 at 2.88 Å) [cuboctahedron]"}, "lowest_mixture_of_other_formulas": [{"formula": "Nb2Pd", "space_group": "Fmmm", "share_of_atoms": 0.8, "formation_energy_eV_per_atom": -0.244, "structure_is_from": "the Materials Project"}, {"formula": "NbPd2", "space_group": "Immm", "share_of_atoms": 0.2, "formation_energy_eV_per_atom": -0.436, "structure_is_from": "the Materials Project"}], "energy_above_that_mixture_meV_per_atom": 24}, "measured": ["Measured on Nb0.6Pd0.4 (alloy, σ, P42/mnm): Sommerfeld coefficient 2.66 mJ/(K²·mol of atoms).", "Measured on Nb0.6Pd0.4 (alloy, α-Mn type, I-43m): density 10.2 g/cm³."], "notes_on_the_results": {"notes": ["In a separate calculation of its elastic constants at 0 K, a strain lowered the structure's energy, so it came out mechanically unstable. These values are for it undistorted.", "The relaxed crystal is itself among the listed phases, one from Alexandria.", "No lower state came from starting with parallel or opposed spins."]}, "run_times": {"relaxation_and_ground_state": ["The learned potential PET-MAD, first guess at the structure, which DFT may not use (5 atoms): 11 s on 4 vCPUs (Intel Xeon).", "r²SCAN single point, 11 runs: from 4 s (5 atoms, 392 k-points, light settings) to 18 s (10 atoms, 200 k-points, spin-polarised, light settings) on 4 vCPUs (AMD EPYC), summing to 1.8 min.", "r²SCAN single point (10 atoms, 196 k-points, spin-polarised, light settings): 9 s on 16 vCPUs (AMD EPYC).", "r²SCAN relaxation (5 atoms, 484 k-points, 6 steps): 9 s on 4 vCPUs (AMD EPYC).", "r²SCAN relaxation (5 atoms, 1,323 k-points, 4 steps): 9 s on 16 vCPUs (AMD EPYC).", "r²SCAN single point with band energies (5 atoms, 512 k-points, bands at 245 k-points): 10 s on 4 vCPUs (AMD EPYC).", "Together these used 14 vCPU-minutes."]}}